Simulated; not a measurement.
{"formula": "Fe3O4", "space_group": "P2_1", "property": "magnetic ground state among collinear orders", "method": {"name": "r²SCAN+U (U = 2.5 eV on Fe)", "program": "dft", "known_error": "On oxides and halides with a U in our tests, it told rightly whether a magnet has a net moment or is an antiferromagnet in 158 of 184, missed measured ordered moments by 0.3 μB on average, and gave an order to 10 of 11 that really have none. Its competing phases and elements may have used any of our builds. Put on one zero, their energies agreed within 0.13 meV per atom in nine of ten, but about one magnetic run in fifty ended in another state."}, "notes": ["The moments are spins alone, and a site's is that within a sphere whose radius is about 0.4 of its atom's shortest bond.", "A label such as Fe11 counts that element's sites, in the structure's order.", "The crystal's relaxation began in space group Pmc2_1 with 56 atoms in the primitive cell, and didn't keep that symmetry.", "A real form can lie above another if it is made at high pressure or temperature. DFT can also misrank two forms, as r²SCAN puts rutile above anatase, and hcp Co above bcc.", "In our tests on oxides, the gap in r²SCAN with a U missed measured ones by 0.5 eV on average, and was about as often too wide as too narrow.", "With a U, an order of the d orbitals can distort a crystal far more than it really does."], "caution": "Some of these results are doubtful; see the notes after them.", "structure": {"cell": {"a": 5.974, "b": 17.031, "c": 5.975, "beta": 90.39}, "sites": [["Fe", "2a", 0.0004, 0.0001, 0.2487], ["Fe", "2a", 0.0011, 0, 0.751], ["Fe", "2a", 0.0063, 0.6859, 0.0002], ["Fe", "2a", 0.0064, 0.8105, 0.5002], ["Fe", "2a", 0.2383, 0.3791, 0.9993], ["Fe", "2a", 0.242, 0.1214, 0.4989], ["Fe", "2a", 0.2528, 0.6258, 0.4993], ["Fe", "2a", 0.2547, 0.876, 0.9998], ["Fe", "2a", 0.4898, 0.251, 0.2468], ["Fe", "2a", 0.4916, 0.251, 0.7525], ["Fe", "2a", 0.4947, 0.4391, 0.4998], ["Fe", "2a", 0.499, 0.0636, 0], ["O", "2a", 0.0028, 0.6255, 0.2768], ["O", "2a", 0.0054, 0.8719, 0.7637], ["O", "2a", 0.0075, 0.872, 0.2369], ["O", "2a", 0.0089, 0.6254, 0.7238], ["O", "2a", 0.2327, 0.9908, 0.0012], ["O", "2a", 0.2399, 0.5049, 0.5006], ["O", "2a", 0.2471, 0.4916, 0.0014], ["O", "2a", 0.2564, 0.005, 0.5004], ["O", "2a", 0.2597, 0.2496, 0.4987], ["O", "2a", 0.2676, 0.2577, 0.9971], ["O", "2a", 0.2717, 0.7489, 0.4993], ["O", "2a", 0.2807, 0.7577, 0.9977], ["O", "2a", 0.4936, 0.1345, 0.2703], ["O", "2a", 0.4954, 0.3723, 0.7597], ["O", "2a", 0.4961, 0.3723, 0.2399], ["O", "2a", 0.4966, 0.1345, 0.7293]], "relaxed_in": "r²SCAN+U (U = 2.5 eV on Fe)", "starting_structure": "a calculated one from the Materials Project"}, "values": {"magnetic_order": "ferrimagnetic", "kind_of_order_is_decided_in_this_method": true, "net_moment_μB_per_formula_unit": 5.0, "magnetisation_T": 0.77, "site_moments_μB": {"Fe11": -3.7, "Fe7": 3.96, "Fe6": 3.91, "Fe4": -3.73, "Fe12": -3.23, "Fe8": 3.93, "Fe5": 3.83, "Fe3": -3.22, "Fe2": 3.47, "Fe1": 3.48, "Fe9": 3.95, "Fe10": 3.95, "O11": 0.1, "O9": 0.09, "O12": 0.28, "O10": 0.27, "O7": 0.19, "O5": 0.2, "O1": 0.21, "O4": 0.21, "O13": 0.25, "O16": 0.25, "O15": 0.12, "O14": 0.12, "O3": 0.07, "O2": 0.07}, "list_of_orders": [{"order": "the ground state's order (spins opposed in none of the Fe1–Fe5 pairs at 2.92 Å, none of the Fe2–Fe5 pairs at 2.93 Å, none of the Fe10–Fe9 pairs at 2.96 Å, none of the Fe6–Fe7 pairs at 2.97 Å, none of the Fe5–Fe8 pairs at 2.97 Å and all of the Fe4–Fe7 pairs at 3.50 Å)", "energy_meV_per_magnetic_atom": -148}, {"order": "spins opposed in none of the Fe1–Fe5 pairs at 2.92 Å, none of the Fe2–Fe5 pairs at 2.93 Å, none of the Fe10–Fe9 pairs at 2.96 Å, none of the Fe6–Fe7 pairs at 2.97 Å, all of the Fe5–Fe8 pairs at 2.97 Å and all of the Fe4–Fe7 pairs at 3.50 Å", "energy_meV_per_magnetic_atom": -127}, {"order": "spins opposed in none of the Fe1–Fe5 pairs at 2.92 Å, none of the Fe2–Fe5 pairs at 2.93 Å, none of the Fe10–Fe9 pairs at 2.96 Å, all of the Fe6–Fe7 pairs at 2.97 Å, none of the Fe5–Fe8 pairs at 2.97 Å and none of the Fe4–Fe7 pairs at 3.50 Å", "energy_meV_per_magnetic_atom": -115}, {"order": "spins opposed in all of the Fe1–Fe5 pairs at 2.92 Å, none of the Fe2–Fe5 pairs at 2.93 Å, none of the Fe10–Fe9 pairs at 2.96 Å, none of the Fe6–Fe7 pairs at 2.97 Å, all of the Fe5–Fe8 pairs at 2.97 Å and all of the Fe4–Fe7 pairs at 3.50 Å", "energy_meV_per_magnetic_atom": -101}, {"order": "parallel spins", "energy_meV_per_magnetic_atom": 0}]}, "measured": ["The measured magnetic order is ferrimagnetic, with the tetrahedral and octahedral sites' moments antiparallel, for the crystal whose published structure has space group Fd-3m (quoted by Mathon et al., arXiv:physics/0407014, 2004).", "The measured net moment is 4.07 μB per formula unit, on a bulk sample, for the crystal whose published structure has space group Fd-3m (quoted by Kuschel et al., arXiv:1611.04402, 2016).", "A real order can be non-collinear, or repeat over a longer distance than any of the few arrangements that are calculated.", "A measured moment includes the orbital part, which a calculation without spin–orbit coupling leaves out.", "Measured on Fe3O4 (inverse spinel, Fd-3m): saturation magnetisation 0.603 T (saturation).", "Measured on Fe3O4 (magnetite, Fd-3m): saturation magnetisation 0.6 T (saturation).", "Measured on Fe3O4 (magnetite, Fd-3m): saturation magnetisation 0.603 T (298 K).", "Measured on Fe3O4 (spinel, Fd-3m): saturation moment per atom 0.6 μB (from saturation magnetisation).", "Measured on Fe3O4 (magnetite, Fd-3m): saturation moment per atom 0.586 μB (0 K).", "Measured on Fe3O4 (magnetite): saturation moment per atom 0.586 μB (saturation moment per formula unit, 0 K)."], "ground_state": {"method": "r²SCAN+U", "program": "dft", "energy_above_hull_meV_per_atom": 14}, "notes_on_the_results": {"notes": ["By their coarse meshes of k-points, the list's energies can be several meV off.", "The crystal's structure is within 0.1 Å of space group Pmc2_1.", "The crystal lies 14 meV per atom above another structure of this formula, one from the Materials Project in space group Imma.", "Spins are parallel out to 3.06 Å, and opposed in all of the Fe11–Fe2 pairs at 3.47 Å and in all of the Fe3–Fe7 pairs at 3.47 Å.", "This is the lowest state found from 57 collinear starts. The list's distances and energies, per Fe, are from rougher runs with fewer k-points, on the structure relaxed from parallel spins. With the two compared states relaxed and with the full k-points, this state lies 155 meV per Fe below parallel spins. The list leaves out further states, from −107 up.", "The electrons with a U may settle in several states, and this is the lowest that a search found in this cell. The orbitals with a U have less symmetry than the starting structure, and the atoms were free to follow."]}}